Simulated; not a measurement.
{"formula": "Ba3Ag2Zn2Sb4", "space_group": "P-3m1", "property": "band gap", "method": {"name": "HSE06, without phonons or spin–orbit coupling, but for the values that name the coupling", "program": "dft", "known_error": "In our tests HSE06 closed several narrow gaps, of up to 0.3 eV, and an optical one of 0.75 eV. A zero can also be false where the real crystal has a lower symmetry."}, "values": {"band_gap_eV": 0.0, "band_gap_with_spin_orbit_eV": 0.0}, "structure": {"cell": {"a": 4.74, "c": 17.107}, "sites": [["Ba", "1a", 0, 0, 0], ["Ba", "2c", 0, 0, 0.275], ["Ag", "2d", "1/3", "2/3", 0.1389], ["Zn", "2d", "1/3", "2/3", 0.5624], ["Sb", "2d", "1/3", "2/3", 0.4015], ["Sb", "2d", "1/3", "2/3", 0.8635]], "relaxed_in": "r²SCAN+rVV10", "starting_structure": "a calculated one, made by putting other elements into a structure from the Materials Project or the Crystallography Open Database and relaxing it with the learned potential PET-OMat"}, "ground_state": {"method": "r²SCAN+rVV10", "program": "dft", "energy_above_hull_meV_per_atom": 38, "band_gap_eV": 0.0, "band_gap_with_spin_orbit_eV": 0.0, "magnetic_order": "none"}, "notes_on_the_results": {"notes": ["The valence and conduction bands overlap, by at least 0.19 eV.", "When HSE06 is made self-consistent with spin–orbit coupling, any gap is still under 0.05 eV."]}, "run_times": {"this_property": ["HSE06 single point with band energies (11 atoms, 72 k-points, bands at 4 k-points): 57 s on 16 vCPUs (AMD EPYC).", "HSE06+SOC single point with band energies (11 atoms, 72 k-points, bands at 2 k-points): 5.1 min on 32 vCPUs (AMD EPYC).", "Together these used 3.0 vCPU-hours."]}}